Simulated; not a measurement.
{"series": "HCN* → CH* + N* on Rh(111)", "what_changes": "the layer that covers the face", "about": "These values are gathered from the members' own records, and the series may have further members that aren't given here. A pair of members is compared in the methods that have both. The methods disagree on it if two put it in opposite orders, each by more than any stated margin, and it's otherwise too close to tell if one is within that margin. Signs are counted likewise. A percentage is null where the mean size is within the margin. Agreement between methods doesn't show that they're right.", "quantities": [{"quantity": "the top above the free molecule, in eV", "methods_and_checks": ["Plane-wave PAW DFT. rev-vdW-DF2 made the structures and vibrations, from starts that learned potentials proposed, and r²SCAN+rVV10, optB88-vdW and RPBE are single points on those structures. optB88-vdW is close kin to rev-vdW-DF2, so their agreement shows little. RPBE has no dispersion, so it binds large fragments too weakly, to the slab and to each other. A star marks what is adsorbed. Energies are electronic, with no zero-point energy unless they say so. PET-MAD ran with D3 dispersion. A covered cell keeps its whole layer, and no barrier to getting through that is counted. Against 15 barriers of small molecules on Ru, Rh, Ir and NiAl, derived from measurements (three are those of functionals that match molecular beams, one of them RPBE), the mean absolute error was 0.41 eV (46% of the mean size) in rev-vdW-DF2, 0.50 (55%) in r²SCAN+rVV10, 0.35 (39%) in optB88-vdW and 0.16 (18%) in RPBE. On average rev-vdW-DF2 put the 7 from the gas 0.56 eV (77%) too low, the 5 splittings on the surface 0.29 eV (31%) too low and the 3 recombinations 0.28 eV (22%) too high. In rev-vdW-DF2, 29 differences between them of over 0.2 eV (0.87 on average) were 58% off, and 86% had the right sign. So rev-vdW-DF2 missed our pass mark (0.2 eV and 25%, with differences under 50% off and 85% right in sign). RPBE met it. Trends between faces are barely tested. No measured case had a halogen, a precursor or a large ligand, or was on Mo or a silicide. That check is of clean faces. Among spectators only two values were checked, water's binding among O on Ru and CO's barrier to burning among O on Rh (with 0.44 of a layer, against the measured 0.5), and the mean absolute error was 0.18 eV (20% of the mean size) in rev-vdW-DF2, 0.33 (37%) in r²SCAN+rVV10, 0.18 (21%) in optB88-vdW and 0.27 (30%) in RPBE. These are too few for a pass."], "members": [{"member": "none", "rev-vdW-DF2": -0.68, "r²SCAN+rVV10": -0.92, "optB88-vdW": -0.48, "RPBE": 0.14}, {"member": "CN*, 2 in the cell, or 2.0 a nm²", "note": "Its own record lists doubts.", "rev-vdW-DF2": -0.62, "r²SCAN+rVV10": -0.83, "optB88-vdW": -0.43, "RPBE": 0.16}], "agreement": {"margin": 0.05, "all methods but RPBE": {"on_each_member's_sign": {"agree": 2, "disagree": 0}, "on_each_pair's_order": {"agree": 0, "disagree": 0, "too_close_to_tell": 1}}, "all methods": {"on_each_member's_sign": {"agree": 0, "disagree": 2}, "on_each_pair's_order": {"agree": 0, "disagree": 0, "too_close_to_tell": 1}}, "r²SCAN+rVV10 against rev-vdW-DF2": {"on_each_member's_sign": {"agree": 2, "disagree": 0}, "on_each_pair's_order": {"agree": 1, "disagree": 0}, "mean_difference": -0.225, "mean_absolute_difference_as_percent_of_the_mean_size": 34.6, "mean_absolute_difference_in_changes_between_members_as_percent_of_their_mean_size": 50.0}, "optB88-vdW against rev-vdW-DF2": {"on_each_member's_sign": {"agree": 2, "disagree": 0}, "on_each_pair's_order": {"agree": 0, "disagree": 0, "too_close_to_tell": 1}, "mean_difference": 0.195, "mean_absolute_difference_as_percent_of_the_mean_size": 30.0, "mean_absolute_difference_in_changes_between_members_as_percent_of_their_mean_size": 16.7}, "RPBE against rev-vdW-DF2": {"on_each_member's_sign": {"agree": 0, "disagree": 2}, "on_each_pair's_order": {"agree": 0, "disagree": 0, "too_close_to_tell": 1}, "mean_difference": 0.8, "mean_absolute_difference_as_percent_of_the_mean_size": 123.1, "mean_absolute_difference_in_changes_between_members_as_percent_of_their_mean_size": 66.7}}}]}